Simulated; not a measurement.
{"formula": "La3CoGaS7", "space_group": "P6_3", "property": "surface energy and band edges", "of": {"face": "(1 1 -2 0)", "termination": "half a plane of S, with half a plane of Co2Ga2S2 at 0.30 Å, half a plane of S at 0.55 Å, La at 0.75 Å, 2 S at 1.91 Å, S at 2.17 Å, LaS at 2.29 Å, La at 2.75 Å, La at 2.95 Å, LaS at 3.40 Å, S at 3.53 Å, 2 S at 3.78 Å, La at 4.94 Å and 2 S at 5.12 Å beneath it as cut"}, "method": {"name": "r²SCAN on a slab, with HSE06 for the band edges that are marked so", "program": "dft", "known_error": "Magnets with a gap are untested, and on ten faces of other crystals ionisation energies were on average 0.8 eV too low in r²SCAN and 0.4 eV off in HSE06, and up to 1.7 and 1.1 too low."}, "notes": ["The slab was started in the crystal's magnetic order, and no other was tried at the face.", "The band edges are the crystal's own, and leave out the face's states in the gap.", "The moments are sizes, for each element's outermost atoms, however deep those lie. Each is within a sphere whose radius is about 0.4 of its atom's shortest bond, so a change in that bond at the face changes the value by that alone.", "The cut isn't flat, but goes round some atoms.", "The cut breaks 11.2 La–S (2.91 to 3.07 Å), 5.6 Co–S (2.49 to 2.58 Å) and 1.9 Ga–S (2.28 Å) bonds per nm², for the two new faces together.", "The slab's atoms weren't shaken in DFT, so any distortion that orders the orbitals at the face may have been missed. In our tests with a U on six faces whose ions have a choice of orbitals, shaking lowered two surface energies, by 12 and 23%.", "The slab is bare and stoichiometric. A learned potential (PET-OMat) chose its cut and starting positions, from which r²SCAN relaxed it, with its middle held. A reconstruction may have been missed.", "The remaining notes are on the crystal's structure and ground state.", "r²SCAN can choose the wrong magnetic order, or give one to a crystal that really has none."], "caution": "Some of these results are doubtful; see the notes after them.", "structure": {"cell": {"a": 10.185, "c": 6.088}, "sites": [["La", "6c", 0.143, 0.3736, 0], ["Co", "2a", 0, 0, 0.2938], ["Ga", "2b", "1/3", "2/3", 0.4202], ["S", "2b", "1/3", "2/3", 0.7873], ["S", "6c", 0.0882, 0.2261, 0.553], ["S", "6c", 0.098, 0.5788, 0.2744]], "relaxed_in": "r²SCAN", "starting_structure": "a measured one from the Crystallography Open Database", "slab": {"atoms": 144, "thickness_A": 30.6, "surface_cell": {"a": 6.09, "b": 17.64, "gamma": 90.0}}}, "values": {"surface_energy_J_per_m2": 0.84, "ionisation_energy_eV": 5.6, "electron_affinity_eV": 4.53, "ionisation_energy_hse06_eV": 6.23, "electron_affinity_hse06_eV": 3.49, "gap_at_face_eV": 0.74, "filled_surface_states_above_valence_top_eV": 0.33, "tensile_surface_stress_averaged_over_directions_N_per_m": -0.1, "outer_atoms_move_out_from_slab_middle_A": {"S": -0.62}, "moment_within_spheres_of_topmost_atoms_μB": {"Co": 2.21}, "their_moment_within_spheres_in_the_crystal_μB": {"Co": 2.41}}, "ground_state": {"method": "r²SCAN", "program": "dft", "energy_above_hull_meV_per_atom": 3, "magnetic_order": "antiferromagnetic", "kind_of_order_is_decided_in_this_method": false}, "notes_on_the_results": {"notes": ["Relaxing moves Ga atoms by up to 1.4 Å, so the values are of a face that has rearranged, and may no longer end as it was cut.", "The surface stress isn't converged with thickness: a thinner slab gives 0.4 N/m.", "Another cut of this face, which the learned potential puts about as low or lower, wasn't calculated to the end or failed a check.", "The remaining notes are on the crystal's structure and ground state.", "The magnetic order is undecided, since the states that were compared may fill their orbitals differently.", "In its magnetic order, a distortion shifts atoms by up to 0.04 Å, which is averaged out in the structure that is given.", "Without a U, the gap in r²SCAN of a compound with moments on an open d shell can be several times too narrow."]}, "run_times": {"this_property": ["The learned potential PET-OMat, first guess at the structure, which DFT may not use (48 atoms): 9 s on 4 vCPUs (AMD EPYC).", "The learned potential PET-OMat, screening and relaxations of candidate slabs, 5 runs: from 1.8 min (at most 96 atoms, 1 face) to 8.2 min (at most 200 atoms, 7 faces) on 16 vCPUs (AMD EPYC), summing to 20 min.", "r²SCAN relaxation in a fixed cell, 8 runs (spin-polarised, cell with vacuum): from 1.8 min (48 atoms, 6 k-points, 6 steps) to 11 min (96 atoms, 12 k-points, 4 steps) on 16 vCPUs (Intel Xeon), summing to 60 min.", "r²SCAN relaxation in a fixed cell, 3 runs (144 atoms, spin-polarised, cell with vacuum): from 8.7 min (6 k-points, 7 steps) to 53 min (6 k-points, 18 steps) on 32 vCPUs (Intel Xeon), summing to 94 min.", "r²SCAN single point, 22 runs (spin-polarised): from 47 s (48 atoms, 16 k-points) to 23 min (144 atoms, 6 k-points, cell with vacuum) on 16 vCPUs (Intel Xeon), summing to 2.8 h.", "r²SCAN single point, 3 runs (144 atoms, spin-polarised, cell with vacuum): from 11 min (10 k-points) to 40 min (24 k-points) on 32 vCPUs (Intel Xeon), summing to 73 min.", "r²SCAN single point with band energies, 5 runs (spin-polarised): from 46 s (48 atoms, 6 k-points, bands at 1 k-point) to 40 min (144 atoms, 6 k-points, bands at 14 k-points, cell with vacuum) on 16 vCPUs (Intel Xeon), summing to 1.9 h.", "r²SCAN single point with band energies (144 atoms, 10 k-points, bands at 17 k-points, spin-polarised, cell with vacuum): 20 min on 32 vCPUs (Intel Xeon).", "HSE06 single point with band energies (48 atoms, 6 k-points, bands at 4 k-points, spin-polarised): 4.0 min on 32 vCPUs (AMD EPYC).", "HSE06 single point, 2 runs (48 atoms, 6 k-points, spin-polarised, cell with vacuum): 20 to 28 min each on 16 vCPUs (Intel Xeon).", "HSE06 single point, 3 runs (96 atoms, spin-polarised, cell with vacuum): from 10 min (2 k-points) to 17 min (3 k-points) on 32 vCPUs (Intel Xeon), summing to 42 min.", "Together these used 234 vCPU-hours.", "These runs were for 6 cuts of its faces together."]}}